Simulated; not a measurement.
{"formula": "SrCuMnTe3", "space_group": "P2_1/m", "property": "plasma frequency and Fermi velocity", "method": {"name": "r²SCAN+rVV10", "program": "The DFT code and BoltzTraP2 26.3.1", "known_error": "In our tests on 28 metals, its plasma frequencies missed the measured ones by 13% in the median and were mostly too high, most of all in the magnets Fe and FeSn, at 1.7 and 2.6 times the measured."}, "notes": ["BoltzTraP2 interpolated the bands from 468 irreducible k-points. The sums over the Fermi surface are at 300 K, without spin–orbit coupling. The plasma frequency is Drude's, unscreened. All electrons are taken to have one mean free path λ, which isn't calculated. Correlations that make electrons heavier are left out.", "These are the figures of the magnetic order that is given, and can change much with that order.", "The remaining notes are on the crystal's structure and ground state.", "r²SCAN+rVV10 can give a metal moments that are too large, or that the real one lacks, and can choose the wrong order."], "values": {"plasma_frequency_eV": 1.81, "rms_fermi_velocity_1e5_m_per_s": 2.44, "resistivity_times_mean_free_path_1e-16_ohm_m2": 40.0, "lowest_plasma_frequency_eV": 1.21, "highest_plasma_frequency_eV": 2.39, "resistivity_times_mean_free_path_along_best_axis_1e-16_ohm_m2": 26.3, "resistivity_times_mean_free_path_along_worst_axis_1e-16_ohm_m2": 77.1, "spin_polarisation_of_current_percent": 63}, "structure": {"cell": {"a": 8.686, "b": 4.173, "c": 9.348, "beta": 103.9}, "sites": [["Sr", "2e", 0.186, 0.25, 0.2484], ["Cu", "2e", 0.0654, 0.25, 0.5749], ["Mn", "2e", 0.6691, 0.25, 0.1492], ["Te", "2e", 0.1131, 0.25, 0.8687], ["Te", "2e", 0.5539, 0.25, 0.8433], ["Te", "2e", 0.7592, 0.25, 0.4604]], "relaxed_in": "r²SCAN+rVV10", "starting_structure": "a calculated one from the Alexandria database"}, "ground_state": {"method": "r²SCAN+rVV10", "program": "dft", "energy_above_hull_meV_per_atom": 74, "magnetic_order": "ferromagnetic"}, "notes_on_the_results": {"notes": ["The plasma frequency is 2.39 eV along b, 1.63 along c and 1.21 normal to the bc plane, with a root mean square of 1.81.", "The resistivity times λ is 26.3 × 10⁻¹⁶ Ω m² along b, 41.8 at 3° from c and 77.1 at 3° from the normal to the bc plane, with a harmonic mean of 40.0.", "The mean plasma frequency is 1.63 eV for the majority spin and 0.78 eV for the minority spin, which add in squares. In these sums the two spins have 0.53 and 0.05 states per eV and atom, with root-mean-square velocities of 2.31 and 3.54 × 10⁵ m/s. With one relaxation time, the current's spin polarisation is 63%, in favour of the majority spin."]}, "run_times": {"this_property": ["r²SCAN+rVV10 single point with band energies, 5 runs (12 atoms, 320 k-points, spin-polarised): from 57 s (bands at 72 k-points) to 2.1 min (bands at 320 k-points) on 16 vCPUs (AMD EPYC), summing to 6.4 min.", "BoltzTraP2, band interpolation and Boltzmann transport, 3 runs (12 atoms): from 3 s (10 bands, 72 irreducible k-points) to 4 s (11 bands, 468 irreducible k-points) on 4 vCPUs (AMD EPYC), summing to 10 s.", "Together these used 1.7 vCPU-hours."]}}